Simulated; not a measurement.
{"material": "amorphous Ga₀.₅Ta₀.₅O₁.₄₅N₀.₃₆ on GaN", "family": "amorphous insulators on GaN and silicon carbide", "design": {"channel": "GaN", "host": "Ga", "guest": "Ta", "share": 0.5, "nitrogen": 0.2}, "what": "one cell of amorphous Ga₀.₅Ta₀.₅O₁.₄₅N₀.₃₆", "formula": "Ga19Ta19N14O55", "method": "Quenched from the melt with the learned potential PET-MAD, which also gave the vibrations, and relaxed with its cell in r²SCAN (our DFT code). The gap with vibrations is from one snapshot, so its difference from the gap at rest is noisy. A gap is at Γ. It passes over one filled level for every 20 anions, and up to as many empty ones that are spread over fewer than ten atoms. The optical permittivity is from r²SCAN in VASP.", "check_against_measurements": {"summary": "Barriers for holes were compared with 18 photoemission values from three groups, mostly of simple oxides on GaN. A change of insulator within one group's values was 0.63 eV off, against 1.03 eV for predicting no change, but among the metal oxides alone it was hardly better than predicting no change. Barriers for electrons failed the same check (1.6 eV off, no better than no change), and oxynitrides, the interface's own dipole and the other properties are unchecked.", "properties": {"barrier for holes": {"bar": "missed, with an error in a change of 0.63 eV, where 0.5 was allowed and predicting no change gives 1.03", "least_change_taken_as_resolved": "0.65 eV"}}, "failed": {"barrier for electrons": "an error in a change of 1.63 eV, against a bar of 0.50 and 1.60 for predicting no change"}}, "known_limit": "Against 12 measured cases on GaN and SiC, ten of this method's conduction edges were within about 0.8 eV, as often high as low. MgO's was about 3 eV too low, and that of an oxide of Al and Ti 1.5 eV too high. So a change in the barrier for electrons between insulators was no better than predicting none.", "caveats": ["By our own rule, a cell is partly crystallised if its cations' strongest Bragg peak is over half a perfect crystal's. Glassy ones have 0.15 to 0.4 of it, and some lie between.", "The hybrid's gaps of these glasses can miss those of real films by about 2 eV either way. Silica's is 9.9 eV against a measured 8.9 (Afanas'ev and Stesmans, 2000), and MgO's barriers on GaN are 2.3 eV for holes and 0.1 for electrons, against a measured 1.2 and 2.8 (Supardan and colleagues, 2019)."], "quench_ps": 14.7, "partly_crystallised": false, "density_g_cm3": 6.442, "optical_permittivity_zz": 4.12, "gap_ev": {"r2scan": 3.388, "hse06": 4.291, "dielectric_dependent_pbe0": 4.981, "dielectric_dependent_pbe0_with_vibrations": 4.922}, "cations": {"Ga": {"anions_around": 4.158, "median_bond_angstrom": 1.893}, "Ta": {"anions_around": 5.316, "median_bond_angstrom": 1.949}}, "largest_force_left_ev_angstrom": 0.037, "structure_from_learned_potential": {"lattice_angstrom": [[11.466, 0.0, 0.0], [0.0, 11.466, 0.0], [0.0, 0.0, 11.466]], "sites_fractional": [["Ta", 0.5504, 0.9676, 0.8543], ["Ga", 0.8161, 0.0599, 0.428], ["Ta", 0.0071, 0.9959, 0.9331], ["O", 0.7163, 0.4194, 0.2387], ["Ga", 0.7681, 0.8403, 0.9048], ["O", 0.1705, 0.2999, 0.6613], ["Ga", 0.2441, 0.2497, 0.1987], ["Ta", 0.023, 0.2805, 0.5676], ["O", 0.3267, 0.6292, 0.0672], ["N", 0.3096, 0.5431, 0.6343], ["O", 0.3893, 0.5146, 0.3929], ["Ta", 0.7877, 0.1112, 0.723], ["O", 0.7697, 0.4022, 0.4821], ["O", 0.1496, 0.0534, 0.9792], ["O", 0.9478, 0.256, 0.4249], ["O", 0.5096, 0.0684, 0.9674], ["O", 0.3023, 0.737, 0.3524], ["N", 0.5804, 0.5325, 0.6459], ["Ga", 0.3402, 0.7862, 0.2112], ["Ta", 0.3347, 0.6364, 0.48], ["Ga", 0.5102, 0.247, 0.6221], ["Ga", 0.4163, 0.3556, 0.3666], ["O", 0.7871, 0.9078, 0.3698], ["O", 0.9313, 0.4733, 0.322], ["Ta", 0.7091, 0.5805, 0.2047], ["N", 0.5138, 0.5813, 0.868], ["O", 0.1197, 0.4689, 0.139], ["Ga", 0.2087, 0.7819, 0.9955], ["Ta", 0.28, 0.8703, 0.7455], ["O", 0.9083, 0.3801, 0.9873], ["O", 0.2683, 0.7811, 0.6095], ["Ta", 0.6236, 0.7525, 0.43], ["N", 0.0896, 0.6633, 0.983], ["N", 0.2653, 0.4629, 0.8737], ["O", 0.5239, 0.3412, 0.4902], ["O", 0.0503, 0.8788, 0.4788], ["Ta", 0.5147, 0.1834, 0.1214], ["O", 0.1429, 0.864, 0.86], ["Ta", 0.8899, 0.3791, 0.8194], ["Ta", 0.6149, 0.8835, 0.1885], ["O", 0.9174, 0.7038, 0.3749], ["O", 0.3547, 0.126, 0.1465], ["O", 0.9597, 0.0569, 0.7897], ["N", 0.9162, 0.0825, 0.0512], ["Ta", 0.2424, 0.1478, 0.6618], ["Ta", 0.8316, 0.2275, 0.0395], ["O", 0.0263, 0.4493, 0.7758], ["O", 0.4239, 0.955, 0.744], ["N", 0.8592, 0.0464, 0.5845], ["O", 0.582, 0.0453, 0.1894], ["Ga", 0.1764, 0.5072, 0.7338], ["O", 0.9736, 0.8262, 0.6789], ["O", 0.4974, 0.2899, 0.2412], ["O", 0.8995, 0.2714, 0.6787], ["O", 0.271, 0.3049, 0.3398], ["O", 0.2859, 0.1732, 0.8198], ["O", 0.7618, 0.4647, 0.799], ["N", 0.9312, 0.8356, 0.9454], ["O", 0.9502, 0.0395, 0.3271], ["O", 0.6983, 0.7408, 0.2624], ["Ga", 0.6286, 0.4716, 0.5047], ["O", 0.9819, 0.8294, 0.1905], ["O", 0.1077, 0.6581, 0.7245], ["Ga", 0.232, 0.0239, 0.1146], ["Ta", 0.322, 0.3059, 0.9147], ["Ga", 0.1909, 0.5324, 0.012], ["N", 0.1816, 0.9886, 0.6828], ["O", 0.1416, 0.1248, 0.2095], ["O", 0.7137, 0.8672, 0.0595], ["O", 0.3846, 0.1535, 0.5857], ["O", 0.5545, 0.8169, 0.9076], ["O", 0.6472, 0.1769, 0.668], ["Ga", 0.662, 0.5937, 0.7835], ["Ta", 0.4645, 0.6866, 0.99], ["Ga", 0.0169, 0.9875, 0.6146], ["Ta", 0.4424, 0.5004, 0.7319], ["O", 0.8938, 0.6086, 0.5823], ["N", 0.9074, 0.2833, 0.1892], ["O", 0.5562, 0.8802, 0.3583], ["O", 0.0541, 0.4341, 0.5265], ["N", 0.2303, 0.8671, 0.1292], ["N", 0.7145, 0.984, 0.8146], ["O", 0.641, 0.5825, 0.3814], ["O", 0.7162, 0.7862, 0.5556], ["O", 0.598, 0.5962, 0.0936], ["Ga", 0.0258, 0.7384, 0.838], ["Ga", 0.9852, 0.134, 0.2046], ["Ga", 0.8314, 0.7407, 0.6572], ["Ta", 0.8111, 0.3219, 0.3451], ["N", 0.7706, 0.7108, 0.8038], ["O", 0.6773, 0.2236, 0.0763], ["O", 0.4469, 0.334, 0.7476], ["O", 0.1304, 0.6406, 0.4738], ["N", 0.4841, 0.8, 0.1336], ["O", 0.3374, 0.7702, 0.8882], ["Ga", 0.1016, 0.7556, 0.5869], ["Ga", 0.9611, 0.7222, 0.0731], ["O", 0.8132, 0.2238, 0.8662], ["O", 0.2277, 0.2896, 0.0434], ["Ga", 0.9683, 0.4421, 0.1572], ["O", 0.4825, 0.708, 0.5053], ["Ta", 0.9454, 0.8627, 0.3432], ["Ta", 0.9806, 0.5668, 0.4531], ["O", 0.8632, 0.5936, 0.1276], ["O", 0.4604, 0.295, 0.9976], ["O", 0.7349, 0.1789, 0.3616], ["O", 0.0995, 0.1316, 0.5498]]}, "structure_after_r2scan": {"lattice_angstrom": [[11.29, 0.088, 0.003], [0.088, 11.925, -0.15], [0.003, -0.15, 11.181]], "sites_fractional": [["Ta", 0.5503, 0.9649, 0.8537], ["Ga", 0.8085, 0.0649, 0.4186], ["Ta", 0.011, 0.9893, 0.9268], ["O", 0.7218, 0.4217, 0.2279], ["Ga", 0.7642, 0.84, 0.9065], ["O", 0.1862, 0.3011, 0.642], ["Ga", 0.2488, 0.2372, 0.2029], ["Ta", 0.0298, 0.2907, 0.5618], ["O", 0.3232, 0.6461, 0.0644], ["N", 0.3119, 0.5446, 0.6389], ["O", 0.3786, 0.5079, 0.389], ["Ta", 0.7886, 0.106, 0.7227], ["O", 0.771, 0.4018, 0.4794], ["O", 0.1563, 0.0461, 0.9723], ["O", 0.9535, 0.2645, 0.4168], ["O", 0.5134, 0.0645, 0.9724], ["O", 0.3084, 0.7294, 0.3508], ["N", 0.5861, 0.5274, 0.6537], ["Ga", 0.3459, 0.7969, 0.2173], ["Ta", 0.3229, 0.6281, 0.4777], ["Ga", 0.5127, 0.2519, 0.6265], ["Ga", 0.4107, 0.3544, 0.3713], ["O", 0.7715, 0.9229, 0.3398], ["O", 0.931, 0.4747, 0.3105], ["Ta", 0.7052, 0.5824, 0.2032], ["N", 0.5168, 0.5895, 0.8734], ["O", 0.1256, 0.4858, 0.1439], ["Ga", 0.2074, 0.7826, 0.9971], ["Ta", 0.2764, 0.8772, 0.7429], ["O", 0.9229, 0.3674, 0.9929], ["O", 0.2579, 0.7803, 0.6118], ["Ta", 0.606, 0.7415, 0.4359], ["N", 0.0881, 0.6692, 0.9795], ["N", 0.2699, 0.4649, 0.8802], ["O", 0.5215, 0.3456, 0.4958], ["O", 0.0498, 0.8797, 0.4734], ["Ta", 0.5197, 0.1754, 0.1264], ["O", 0.1372, 0.8617, 0.8529], ["Ta", 0.896, 0.3746, 0.8217], ["Ta", 0.6249, 0.889, 0.2056], ["O", 0.918, 0.7096, 0.3802], ["O", 0.3574, 0.1215, 0.147], ["O", 0.9569, 0.0559, 0.7886], ["N", 0.9212, 0.076, 0.0516], ["Ta", 0.2468, 0.1508, 0.6568], ["Ta", 0.8396, 0.2168, 0.0379], ["O", 0.0345, 0.4391, 0.7762], ["O", 0.4229, 0.9565, 0.7407], ["N", 0.8575, 0.0448, 0.5764], ["O", 0.5795, 0.0431, 0.205], ["Ga", 0.1772, 0.5131, 0.7368], ["O", 0.9656, 0.8174, 0.6743], ["O", 0.4957, 0.2832, 0.247], ["O", 0.9062, 0.2719, 0.6745], ["O", 0.265, 0.2999, 0.347], ["O", 0.2793, 0.1844, 0.8202], ["O", 0.7707, 0.4669, 0.8141], ["N", 0.9298, 0.84, 0.9448], ["O", 0.9527, 0.0355, 0.3341], ["O", 0.6891, 0.7353, 0.2727], ["Ga", 0.6282, 0.4711, 0.5057], ["O", 0.9833, 0.8293, 0.1914], ["O", 0.0958, 0.6498, 0.7184], ["Ga", 0.2369, 0.0198, 0.1128], ["Ta", 0.3234, 0.3097, 0.9191], ["Ga", 0.1936, 0.545, 0.0133], ["N", 0.1822, 0.9963, 0.6766], ["O", 0.1464, 0.1185, 0.2127], ["O", 0.7174, 0.8725, 0.0688], ["O", 0.3941, 0.1541, 0.5852], ["O", 0.5632, 0.8194, 0.9049], ["O", 0.6499, 0.178, 0.6696], ["Ga", 0.6688, 0.5913, 0.7919], ["Ta", 0.4661, 0.6996, 0.994], ["Ga", 0.0243, 0.9996, 0.5932], ["Ta", 0.4445, 0.5014, 0.7403], ["O", 0.8757, 0.6006, 0.5734], ["N", 0.9216, 0.2729, 0.1894], ["O", 0.5393, 0.8679, 0.3708], ["O", 0.0528, 0.4424, 0.5248], ["N", 0.2301, 0.8706, 0.1335], ["N", 0.7148, 0.9829, 0.8097], ["O", 0.6349, 0.5768, 0.3827], ["O", 0.713, 0.7879, 0.5491], ["O", 0.5846, 0.6016, 0.0989], ["Ga", 0.0163, 0.7374, 0.8319], ["Ga", 0.9885, 0.1249, 0.2111], ["Ga", 0.8254, 0.7345, 0.6522], ["Ta", 0.8089, 0.3248, 0.3367], ["N", 0.7747, 0.7086, 0.8065], ["O", 0.6858, 0.2087, 0.0853], ["O", 0.4469, 0.339, 0.7547], ["O", 0.1277, 0.6398, 0.47], ["N", 0.4912, 0.8093, 0.1366], ["O", 0.3399, 0.7836, 0.888], ["Ga", 0.0934, 0.7555, 0.5836], ["Ga", 0.9538, 0.7254, 0.0693], ["O", 0.8163, 0.2248, 0.8645], ["O", 0.2262, 0.2919, 0.0505], ["Ga", 0.9931, 0.4128, 0.1566], ["O", 0.4707, 0.6941, 0.5202], ["Ta", 0.9335, 0.8616, 0.3416], ["Ta", 0.9757, 0.5656, 0.4474], ["O", 0.8433, 0.6204, 0.1184], ["O", 0.4633, 0.2848, 0.0012], ["O", 0.7361, 0.1866, 0.3551], ["O", 0.0991, 0.1388, 0.5453]]}, "run_times": ["r²SCAN and HSE06 on the channel's crystal in our DFT code (4 atoms): 11 s on 16 vCPUs (Intel Xeon).", "melt, quench and vibrations of the glass with PET-MAD, 6 runs (107 atoms): 861 to 2,246 s each on 4 vCPUs (AMD EPYC, Intel Xeon).", "r²SCAN relaxation of the glass in our DFT code, 6 runs (107 atoms): 145 to 1,886 s each on 16 vCPUs (AMD EPYC).", "levels of the glass in our DFT code, once with HSE06 and twice with dielectric-dependent PBE0, 6 runs (107 atoms): 310 to 446 s each on 16 vCPUs (AMD EPYC, Intel Xeon).", "melt and quench of the insulator on the channel with PET-MAD, 10 runs (289 atoms): 1,033 to 3,364 s each on 16 vCPUs (AMD EPYC).", "r²SCAN relaxation of the stack in our DFT code, 10 runs (379 atoms): 379 to 850 s each on 16 vCPUs (AMD EPYC, Intel Xeon)."]}